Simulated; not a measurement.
{"formula": "SrBi2O3(TeO3)", "space_group": "R3", "property": "refractive index and optical absorption", "method": {"name": "r²SCAN with spin–orbit coupling, by independent particles, with the shift that would give HSE06's gap without the coupling, and without excitons, local fields or phonons", "program": "dft", "known_error": "In our tests it missed 15 measured gaps of compounds of Tl, Pb or Bi by 0.4 eV on average, mostly too low, and eight refractive indices were 4% too high."}, "notes": ["Each transition is smeared by 0.1 eV, which limits how well an onset is placed.", "Local fields, which are strong in a molecule or a molecular ion, would lower the index most along its bonds, and can halve the birefringence.", "The remaining notes are on the crystal's structure and ground state.", "With spin–orbit coupling a gap in r²SCAN is usually too narrow, so it needn't be nearer the real one than the gap without."], "values": {"refractive_index_at_long_wavelengths": 2.22, "electronic_permittivity": 4.95, "refractive_index_at_589_nm": 2.35, "refractive_index_at_589_nm_by_polarisation": {"across c": 2.42, "along c": 2.21}, "birefringence_at_long_wavelengths": 0.166, "birefringence_at_589_nm": 0.206, "abbe_number": 11, "onset_of_direct_absorption_at_1_per_μm_eV": 3.3, "onset_above_band_gap_eV": 0.18, "onset_of_direct_absorption_at_10_per_μm_eV": 3.3, "direct_absorption_at_589_nm_per_μm": 0, "efficiency_of_an_ideal_solar_cell_0.5_μm_thick_by_direct_absorption_percent": 2.1}, "structure": {"cell": {"a": 6.226, "c": 15.644}, "sites": [["Sr", "3a", 0, 0, 0], ["Bi", "3a", 0, 0, 0.2135], ["Bi", "3a", 0, 0, 0.745], ["Te", "3a", 0, 0, 0.5321], ["O", "9b", 0.0258, 0.7615, 0.6013], ["O", "9b", 0.0917, 0.3713, 0.7925]], "relaxed_in": "r²SCAN", "starting_structure": "a calculated one from the Alexandria database"}, "ground_state": {"method": "r²SCAN", "program": "dft", "energy_above_hull_meV_per_atom": 106, "magnetic_order": "none"}, "notes_on_the_results": {"notes": ["Every transition is moved up by 0.67 eV, which without the coupling would make the least direct gap 4.06 eV, as in HSE06. The coupling narrows r²SCAN's least direct gap by 0.76 eV, to 2.64 eV, which the shift makes 3.30 eV. It narrows r²SCAN's band gap by 0.59 eV, and the same change turns the 3.72 eV in HSE06 into 3.12 eV.", "Up to 10 eV, the mean ε₂, smoothed by 0.1 eV, has peaks of 3.7 at 3.5 eV and 5.9 at 5.5 eV.", "Sunlight (AM1.5G) offers 1.3 mA/cm² above the band gap of 3.12 eV, of which a film 500 nm thick on a mirror, with no reflection at its front, absorbs 0.8 by direct transitions. With only the radiative loss of a perfect absorber with that gap, a film's efficiency would be 2.1%.", "Without the coupling, by the same functional and shift, absorption would reach 1 per μm at 4.06 eV, which is 0.34 eV above its band gap of 3.72 eV; the index at 589 nm would be 2.26; the Abbe number would be 17.4; a film's efficiency would be 0.0%.", "The remaining notes are on the crystal's structure and ground state.", "Without spin–orbit coupling, a wide gap in r²SCAN of an oxide of Bi is typically within about 10% of the measured edge of absorption."]}, "run_times": {"this_property": ["r²SCAN single point, 2 runs (10 atoms): 7 s (4×4×4 k-mesh) and 11 s (6×6×6 k-mesh) on 4 vCPUs (AMD EPYC).", "HSE06 single point with band energies (10 atoms, 3×3×3 k-mesh, bands at 6 k-points): 19 s on 16 vCPUs (AMD EPYC).", "r²SCAN+SOC single point with band energies (10 atoms, 4×4×4 k-mesh, with a search for the band edges over many further k-points): 10 s on 16 vCPUs (AMD EPYC).", "r²SCAN+SOC single point with independent-particle optics (10 atoms, 5×5×5 k-mesh, 15×15×15 k-mesh for the optics, 174 bands): 5.7 min on 16 vCPUs (AMD EPYC).", "r²SCAN single point with independent-particle optics (10 atoms, 5×5×5 k-mesh, 15×15×15 k-mesh for the optics, 87 bands): 77 s on 16 vCPUs (AMD EPYC).", "r²SCAN single point with independent-particle optics (10 atoms, 98 k-points, 87 bands, k·p interpolation between the k-points): 29 s on 4 vCPUs (AMD EPYC).", "Together these used 2.1 vCPU-hours."]}}